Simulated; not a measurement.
{"formula": "Fr2LiLuCl6", "space_group": "Fm-3m", "property": "spin–orbit splittings at the band edges", "method": {"name": "r²SCAN with spin–orbit coupling", "program": "dft", "known_error": "In our tests on 11 semiconductors with no atom heavier than tellurium, r²SCAN's split-off energies were typically 5% under the measured ones (in Carrier and Wei, arXiv:cond-mat/0403409), while its gaps are usually too narrow, and its spin splittings have had only one test against measurement (Sakano et al., arXiv:1205.3005)."}, "notes": ["The bands, and so the gap, were made self-consistent with spin–orbit coupling, with no atom moved.", "The crystal has an inversion, which with time reversal keeps every level twofold, so no band's spins are split.", "The remaining notes are on the crystal's structure and ground state.", "Nearly all the compounds of Fr from which the hull is built are copies of like elements' compounds, so a missing competing phase is likelier than usual.", "The gap of a halide in r²SCAN+rVV10 is typically 25 to 35% too narrow, by our tests.", "With spin–orbit coupling a gap in r²SCAN+rVV10 is usually too narrow, so it needn't be nearer the real one than the gap without."], "structure": {"cell": {"a": 10.394}, "sites": [["Fr", "8c", 0.25, 0.25, 0.25], ["Li", "4a", 0, 0, 0], ["Lu", "4b", 0.5, 0.5, 0.5], ["Cl", "24e", 0.2515, 0, 0]], "relaxed_in": "r²SCAN+rVV10", "starting_structure": "a guess, made by putting other elements into another crystal's structure, with its cell estimated from like compounds, by learned potentials and a fit to DFT's volumes"}, "values": {"r²SCAN_gap_without_the_coupling_eV": 5.85, "r²SCAN_gap_with_the_coupling_eV": 5.72, "valence_top_at": "Γ", "conduction_bottom_at": "Γ", "valence_spin_splitting_meV": 0, "valence_spin_splitting_coefficient_α_eV_Å": 0, "conduction_split_off_energy_eV": 0.19, "conduction_spin_splitting_meV": 0, "conduction_spin_splitting_coefficient_α_eV_Å": 0}, "ground_state": {"method": "r²SCAN+rVV10", "program": "dft", "energy_above_hull_meV_per_atom": 0, "magnetic_order": "none"}, "notes_on_the_results": {"notes": ["Without the coupling, the valence edge at Γ is a threefold level. With it, the second pair of levels there lies under 1 meV lower than the first, and the third 53 meV lower. The closest fit to one threefold level has a split-off energy of 53 meV. That doesn't count as a value, since without the coupling another level lies only 67 meV beyond it, and may be among those pairs.", "Without the coupling, the conduction edge at Γ is a threefold level. With it, the edge there is fourfold, counting spins, and a twofold level lies 186 meV higher, which is the split-off energy."]}, "run_times": {"this_property": ["r²SCAN single point, 2 runs (10 atoms): 7 s (3×3×3 k-mesh) and 11 s (5×5×5 k-mesh) on 4 vCPUs (Intel Xeon).", "r²SCAN single point with band energies, 2 runs (10 atoms, 3×3×3 k-mesh): 9 s (bands at 2 k-points) and 14 s (bands at 20 k-points) on 4 vCPUs (Intel Xeon).", "r²SCAN+SOC single point with band energies (10 atoms, 3×3×3 k-mesh, with a search for the band edges over many further k-points): 68 s on 16 vCPUs (Intel Xeon).", "Together these used 21 vCPU-minutes."]}}